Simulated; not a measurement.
{"formula": "Mg3Au4Ge", "space_group": "R-3m", "property": "Mössbauer parameters", "of": {"nucleus": "197Au"}, "method": {"name": "r²SCAN", "program": "dft", "known_error": "Those of linear gold(I) were 11 to 38% too small, and those of square-planar gold(III) up to 1.9 mm/s off, most of all where the measured one is near zero."}, "notes": ["Spin–orbit coupling is left out, which can move the gradients at and beside Au. In our tests it moved some heavy elements' by next to nothing, and Bi's in Bi₂Se₃ by over half.", "The line was fitted to shifts from −1.47 to +2.45 mm/s, so one outside that range may be further off."], "values": {"sites": {"Au1": {"isomer_shift_mm_per_s": null, "quadrupole_splitting_mm_per_s": null}, "Au2": {"isomer_shift_mm_per_s": null, "quadrupole_splitting_mm_per_s": -0.05, "Vzz_1e21_V_per_m2": -0.48, "asymmetry": 0, "Vzz_axis": "along c (along its bonds to Ge and Mg)"}}}, "structure": {"cell": {"a": 4.611, "c": 22.996}, "sites": [["Mg", "3a", 0, 0, 0], ["Mg", "6c", 0, 0, 0.2496], ["Au", "6c", 0, 0, 0.122], ["Au", "6c", 0, 0, 0.3716], ["Ge", "3b", 0, 0, 0.5]], "relaxed_in": "r²SCAN", "starting_structure": "a calculated one from the Alexandria database"}, "ground_state": {"method": "r²SCAN", "program": "dft", "energy_above_hull_meV_per_atom": 85, "magnetic_order": "none"}, "notes_on_the_results": {"notes": ["The parameters are for atoms at rest. Velocities are for the γ ray of 77.3 keV. The splitting has the sign of eQVzz, for the ground level's tabulated quadrupole moment Q of +547 mb (Stone, IAEA, INDC(NDS)-0833, 2021). A site's number counts its element's sites in the structure's order.", "At Au1 the isomer shift comes out as +4.09 mm/s.", "At Au1 the calculation gives a quadrupole splitting of +0.03 mm/s, from Vzz = +0.32 along c (towards a neighbouring Mg) and η = 0 (a coarser mesh of k-points changes it by 0.04 mm/s), with Vzz in 10²¹ V/m². The mesh changes the quadrupole splitting by more than its size, so it isn't given as a value.", "At Au2 the isomer shift comes out as +4.11 mm/s.", "By Löwdin's projections in the DFT code, Au1's d orbitals hold 9.76 electrons, and dxy + dx²−y² − (dxz + dyz)/2 − dz² is −0.03, with z along the axis of Vzz; Au2's d orbitals hold 9.81 electrons, and dxy + dx²−y² − (dxz + dyz)/2 − dz² is +0.02, with z along the axis of Vzz. These counts move charge from anions to cations, so they compare only between sites with like neighbours, and to about 0.03 electron. A positive imbalance makes Vzz more positive, but uneven p orbitals, which aren't counted, often outweigh it.", "The isomer shift is against a source in Pt, from the density at the nucleus by a straight line that is fitted to the measured shifts of 12 sites. It misses those by nearly a fifth of their range, so the shift isn't given as a value."]}, "run_times": {"this_property": ["r²SCAN single point with electric field gradients (8 atoms, 2,916 k-points): 71 s on 4 vCPUs (Intel Xeon).", "r²SCAN single point with electric field gradients on a coarser k-mesh as a check (8 atoms, 1,372 k-points): 29 s on 4 vCPUs (Intel Xeon).", "r²SCAN single point (8 atoms, 784 k-points): 23 s on 4 vCPUs (AMD EPYC).", "Together these used 8.2 vCPU-minutes."]}}